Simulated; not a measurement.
{"formula": "Ag2Au3In", "space_group": "Pmmn", "property": "Bader charges", "method": {"name": "r²SCAN, with Bader's analysis of the density", "program": "our DFT code", "known_error": "In our tests on over 100 crystals, our DFT code's and VASP's mean charges of an element differed by 0.01 e in the median, and by about 0.3 e at most, in perchlorates, where our DFT code's match a calculation with all the electrons."}, "notes": ["A Bader charge is not an oxidation state: in a salt it's usually smaller, and in an alloy it also counts how the atoms share the space.", "Our own script averages the atoms' charges, and gives any maximum of the density on a bond between two like atoms of a non-metal or metalloid to those atoms.", "Electrons between the atoms, as in an electride, count as an atom's unless the density has a maximum there.", "The values leave out spin–orbit coupling."], "caution": "The crystal's structure or ground state is in some doubt; see the notes after the results.", "structure": {"origin_choice": 2, "cell": {"a": 4.816, "b": 8.74, "c": 5.136}, "sites": [["Ag", "4e", 0.25, 0.0835, 0.0963], ["Au", "2a", 0.25, 0.25, 0.601], ["Au", "4e", 0.25, 0.5819, 0.5928], ["In", "2b", 0.25, 0.75, 0.0904]], "relaxed_in": "r²SCAN", "starting_structure": "a calculated one from the Alexandria database"}, "values": {"mean_charges_e": {"Ag": 0.06, "Au": -0.28, "In": 0.72}, "mean_basin_volumes_Å3": {"Ag": 16.8, "Au": 19.4, "In": 16.5}}, "ground_state": {"method": "r²SCAN", "program": "our DFT code", "energy_above_hull_meV_per_atom": 48, "magnetic_order": "none"}, "notes_on_the_results": {"notes": ["The remaining notes are on the crystal's structure and ground state.", "Another structure of this formula, one from Alexandria in space group P2/m, lies 6 meV per atom below the crystal."]}, "run_times": {"this_property": ["Our DFT code, r²SCAN single point with Bader charges (12 atoms, 392 k-points): 79 s on 4 vCPUs (Intel Xeon)."]}}